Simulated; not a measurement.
{"formula": "ZrSnCl6", "space_group": "R-3", "property": "relaxed structure and formation energy", "method": {"name": "r²SCAN+rVV10", "program": "dft"}, "notes": ["A learned potential took the relaxation's first steps, and DFT finished it. No distortion of lower symmetry was looked for, except any that an order of spins or orbitals brings, so the crystal may be unstable against one.", "The values with spin–orbit coupling rest on a further run, with no atom moved. All the others leave it out.", "The hull is built from a list of measured and predicted phases of these elements, in the same method. Most of those were relaxed by a learned potential and then loosely by DFT, which in a few left the potential's cell as it was.", "In our tests the cohesive energies of 22 transition metals missed by 0.4 eV per atom on average, and a compound carries its elements' errors in proportion.", "The gap of a halide in r²SCAN+rVV10 is typically 25 to 35% too narrow, by our tests."], "structure": {"cell": {"a": 6.444, "c": 17.99}, "sites": [["Zr", "3a", 0, 0, 0], ["Sn", "3b", 0, 0, 0.5], ["Cl", "18f", 0.0275, 0.328, 0.9214]], "relaxed_in": "r²SCAN+rVV10", "before_relaxation": {"source": "a calculated one from the Alexandria database", "space_group": "R-3", "cell": {"a": 6.704, "c": 18.296}, "sites": [["Zr", "3a", 0, 0, 0], ["Sn", "3b", 0, 0, 0.5], ["Cl", "18f", 0.0066, 0.3084, 0.9218]]}}, "values": {"formation_energy_eV_per_atom": -1.791, "energy_above_hull_meV_per_atom": 17, "cohesive_energy_eV_per_atom": 3.96, "band_gap_eV": 2.43, "gap_is_direct": false, "least_direct_gap_eV": 2.53, "density_g_per_cm3": 3.25, "volume_Å3_per_atom": 26.95, "magnetic_order": "none", "formation_energy_with_spin_orbit_eV_per_atom": -1.787, "band_gap_with_spin_orbit_eV": 2.4, "least_direct_gap_with_spin_orbit_eV": 2.5, "dimensions_of_bonding": 3, "is_polar": false, "nearest_neighbours_Å": {"Zr–Cl": 2.47, "Sn–Cl": 2.83}, "neighbours": {"Zr": "6 Cl at 2.47 Å [ZrCl₆ octahedron]", "Sn": "6 Cl at 2.83 Å [SnCl₆ octahedron]", "Cl": "1 Zr at 2.47 Å and 1 Sn at 2.83 Å (Zr–Cl–Sn 128°)"}, "lowest_mixture_of_other_formulas": [{"formula": "ZrCl4", "space_group": "P2/c", "share_of_atoms": 0.625, "formation_energy_eV_per_atom": -2.161, "structure_is_from": "the Materials Project"}, {"formula": "SnCl2", "space_group": "Pnma", "share_of_atoms": 0.375, "formation_energy_eV_per_atom": -1.218, "structure_is_from": "the Materials Project"}], "energy_above_that_mixture_meV_per_atom": 17}, "notes_on_the_results": {"notes": ["Through its 6 Cl, Zr shares corners with 6 Sn. Through its 6 Cl, Sn shares corners with 6 Zr.", "The formation energy is relative to ω-Zr (lower in r²SCAN+rVV10 than its usual form), grey Sn and Cl₂ molecules.", "Another structure of this formula, one built by analogy with a form of HfSnCl₆, in space group P-31c, lies 7 meV per atom below the crystal. That structure has a formation energy of −1.798 eV per atom and 29.2 Å³ per atom, and is listed with 16 atoms in its primitive cell. On its own mesh of k-points, that structure's gap is 2.9 eV in r²SCAN+rVV10.", "No moments survive from a start with parallel spins.", "The band gap is indirect, from a point near k = (0.25, 0, 0.2) to the zone-boundary point k = (0.5, 0, 0.5). The least direct gap lies at the zone-boundary point k = (0.5, 0, 0.5). Here k is in the reciprocal axes of the conventional cell."], "on_the_method": {"known_error": "On compounds with a large volume per atom in our tests, it missed measured formation enthalpies by 0.06 eV per atom and volumes by 1.7% on average. Its competing phases and elements may have used any of our builds. Put on one zero, their energies agreed within 0.13 meV per atom in nine of ten, but about one magnetic run in fifty ended in another state."}}, "run_times": {"relaxation_and_ground_state": ["The learned potential PET-MAD, first guess at the structure, which DFT may not use (8 atoms): 12 s on 4 vCPUs (AMD EPYC).", "r²SCAN+rVV10 single point, 3 runs (8 atoms): from 4 s (3×3×3 k-mesh) to 9 s (6×6×6 k-mesh) on 4 vCPUs (AMD EPYC), summing to 20 s.", "r²SCAN+rVV10 relaxation (8 atoms, 50 k-points, 6 steps): 10 s on 4 vCPUs (AMD EPYC).", "r²SCAN+rVV10 single point with band energies, 2 runs (8 atoms, 50 k-points): 5 s (bands at 58 k-points) and 6 s (bands at 69 k-points) on 4 vCPUs (AMD EPYC).", "r²SCAN+rVV10+SOC single point with band energies (8 atoms, 3×3×3 k-mesh, bands at 11 k-points): 7 s on 16 vCPUs (Intel Xeon).", "Together these used 5.4 vCPU-minutes."]}}